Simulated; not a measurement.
{"property": "XPS core-level shifts at a defect", "host": "monoclinic HfO₂", "formula": "HfO2", "space_group": "P2_1/c", "defect": "Lu on a site of Hf next to an interstitial Cu", "symbol": "Lu_Hf–Cu_i(+2)", "charge": 2, "series": ["Core-level shifts of Lu in monoclinic HfO₂", "Core-level shifts of the host's atoms around a guest on a site of Hf next to an interstitial Cu in monoclinic HfO₂"], "method": "Every value is calculated by DFT, and not measured, in the plane-wave PAW program VASP 6.6.1. The cell has 144 sites, on a lattice from r²SCAN in our DFT code, with one mean-value k-point, a cutoff of 410 eV, a finer grid for the density than usual and the PAW files Cu, Hf_sv_GW, Lu and O. The start is the lowest state of this charge in an earlier search of many sites, shapes and spins, in r²SCAN and HSE06. Its relaxation is in the meta-GGA r²SCAN, as a closed shell. That state's bonds, charges and core levels are used to choose at most three atoms, within 5.5 Å of the defect. On that structure, r²SCAN, the screened hybrid HSE06 and the GGA PBEsol give each one's binding energy as the difference of two total energies (ΔSCF), without and with a whole core hole. Its electron leaves the cell, the valence electrons relax, and the atoms and the other core electrons are held. The hole has no spin, and there is no spin–orbit coupling. Such an energy holds a constant of the PAW file, so only its shift is given, from a reference in the same supercell. Our own code aligns each cell with the perfect one by its far atoms' core levels, and takes out the potential of a charged defect's images, as Kumagai and Oba's point charges (Phys. Rev. B 89, 195205) in the crystal's calculated static permittivity. Bader charges are from critic2, with the smooth valence density summed in the whole density's basins, so they can differ from all-electron ones. The warm-ups start from neutral atoms' density, which in a charged cell draws a harmless warning from VASP's mixer (BRMIX).", "definitions": "A positive shift is to a higher binding energy. It's that between two peaks of one sample, with one Fermi level, in the limit of few defects. A defect that moves the Fermi level also moves all the peaks together, which isn't counted. A charged defect's own potential is counted, with no screening by free carriers or by a nearby defect of the other sign. The initial-state part is from the Kohn–Sham core level in the ground state, and the screening part is the rest, which is negative where the electrons screen the hole better than at the reference. The final state is the one that an SCF with a closed shell reached, and there are no satellites, widths or intensities. Few atoms lie beside a dilute defect, so a shift doesn't show that its peak could be seen. A small v is a vacancy.", "lab_check": "This method missed its lab check, whose mark was a mean miss of 25%. On 36 shifts of a host's atom with one or two known bonds changed, r²SCAN's mean miss was 0.63 eV, or 56% of the measured shifts' mean size (59% in HSE06 and 52% in PBEsol). Of the 34 that were measured at 0.3 eV or more, it gave 33 the right sign and 1 almost no shift, but it gave the smaller shift of Si–H in silicon the wrong sign. All are lines of O, C, Si, Ge or As, so no metal's line was checked, and none was measured at a lone defect in a bulk crystal. They are of the same bond at a surface, at an interface or in a film, where its strain, screening and charge differ. Our shift was too large in 13 of the 14 where our defect was charged (mostly O–H), and too small in 15 of the 22 where it was neutral. On 6 shifts between two forms of a guest, mostly in heavily doped or implanted samples, r²SCAN's mean miss was 2.55 eV (89%), with every sign right. Most of that miss is from two shifts in SiO₂ between forms of opposite charge, which it made about 2.5 times too large.", "known_error": "In our tests in r²SCAN, a cell about twice as large moved 35 shifts at 16 charged defects by a mean 0.02 eV (1.5% of their mean size) and at most 0.08, and 12 shifts at 6 neutral ones by a mean 0.04 eV (6%) and at most 0.15, at a deep defect in silicon. A cutoff of 600 eV with harder PAW files for the light elements moved 20 shifts by a mean 0.01 eV (0.7%). Like atoms' core levels in the perfect cells differ by up to 0.04 eV, and mostly by under 0.01, so a shift of under 0.1 eV means little. Searching 61 defects again, with three times the random moves, found a lower state at 7 of their 183 stable charges (4%).", "lines": [{"line": "Cu 2p", "atom": "Cu1", "which": "the defect's own Cu", "neighbours_in_r²SCAN": "4 O at 1.82 to 1.84 Å and 2 Hf at 2.57 to 2.58 Å", "Bader_charge_in_r²SCAN_e": 1.13, "against": "the line of Cu_Hf(-3) in the same crystal", "no_value": {"r²SCAN": "With the core hole, the far atoms feel about half of the usual charge or less, by a rough test of ours. So unless a filled defect level is only polarised, the valence band may have given the defect much of an electron, leaving a hole spread over the cell, whose energy this cell can't give."}}, {"line": "Lu 4d", "atom": "Lu2", "which": "the defect's own Lu", "neighbours_in_r²SCAN": "7 O at 2.14 to 2.31 Å", "Bader_charge_in_r²SCAN_e": 2.22, "against": "the line of Lu_Hf(-1) in the same crystal", "shift_eV": {"r²SCAN": 0.84, "HSE06": 0.9, "PBEsol": 0.79}, "agreement_between_methods": "The three methods agree on the sign. They span 0.11 eV, or 13% of their mean size.", "parts_in_r²SCAN_eV": {"initial_state": 0.86, "screening": -0.02}, "alignment_and_images_included_in_r²SCAN_eV": 0.64, "reference_sites_in_r²SCAN": [{"neighbours": "7 O at 2.14 to 2.33 Å", "Bader_charge_e": 2.2}]}, {"line": "O 1s", "atom": "O3", "which": "the O whose bonds the defect changes most, or one of several such, which is on or near a site of its own, 1.8 Å from the nearest part of the defect", "neighbours_in_r²SCAN": "1 Cu at 1.82 Å, 2 Hf at 2.18 Å and 1 Lu at 2.30 Å", "Bader_charge_in_r²SCAN_e": -1.17, "against": "the line of O on the same kind of site in the perfect crystal", "note": "With the hole the lowest empty level lies only 0.10 eV in r²SCAN and 0.16 eV in PBEsol above the highest filled one, at this k-point. So some charge may have fallen towards that hole, or another final state may lie close by, and this shift is less sure.", "shift_eV": {"r²SCAN": 1.09, "HSE06": 1.3, "PBEsol": 1.05}, "shift_from_the_mean_line_of_all_its_sites_eV": {"r²SCAN": 0.85, "HSE06": 1.04, "PBEsol": 0.81}, "agreement_between_methods": "The three methods agree on the sign. They span 0.25 eV, or 22% of their mean size.", "parts_in_r²SCAN_eV": {"initial_state": 1.65, "screening": -0.56}, "alignment_and_images_included_in_r²SCAN_eV": 0.38, "reference_sites_in_r²SCAN": [{"share": 0.5, "neighbours": "4 Hf at 2.14 to 2.25 Å", "Bader_charge_e": -1.36, "shift_from_the_mean_eV": 0.24}, {"is_this_atom's": true, "share": 0.5, "neighbours": "3 Hf at 2.04 to 2.14 Å", "Bader_charge_e": -1.3, "shift_from_the_mean_eV": -0.24}]}], "structure_in_r²SCAN": {"shape": "One Cu lies between the sites, with 4 O at 1.82 to 1.84 Å and 2 Hf at 2.57 to 2.58 Å. One Lu lies on a 7-fold site of Hf, with 7 O at 2.14 to 2.31 Å. Those two atoms are 3.02 Å apart.", "largest_force_eV_per_Å": 0.03, "triplet_above_the_closed_shell_at_this_structure_and_k_point_eV": 1.27, "nearest_and_most_shifted_atoms": {"columns": "atom, x, y and z (Å from the defect's middle), Bader charge (e), and initial-state shift (eV; Cu 2p, Hf 4f, Lu 4d and O 1s) from its own site in the perfect crystal, or for one of the defect's own atoms from its reference", "rows": ["Cu1 0.647 1.252 0.549 +1.13 +8.48", "Lu2 -0.647 -1.251 -0.549 +2.22 +0.86", "O3 0.217 -0.318 1.370 -1.17 +1.65", "O4 1.111 2.839 -0.235 -1.17 +1.83", "O5 0.679 0.487 -1.115 -1.17 +1.55", "O6 0.645 2.047 2.207 -1.17 +1.75", "O7 1.215 -2.249 -0.206 -1.30 +0.09", "O8 -1.303 -2.694 -2.019 -1.36 +0.11", "O9 -1.737 -2.755 0.686 -1.36 +0.22", "O10 -1.703 -0.063 -2.188 -1.37 +0.25", "O11 -2.251 -0.010 0.558 -1.36 +0.25", "Hf12 2.592 1.455 -1.126 +2.61 +0.51", "Hf13 -1.305 0.989 2.219 +2.61 +0.50", "O14 -1.663 2.470 0.693 -1.36 +0.49", "O15 2.983 -0.002 0.411 -1.36 +0.50", "Hf16 1.944 3.697 1.646 +2.66 +0.62", "O17 -2.143 2.536 3.319 -1.34 +0.61", "O18 3.432 -0.086 -2.220 -1.34 +0.65", "O19 3.999 2.622 -2.026 -1.34 +0.58"]}, "references": {"Cu_Hf(-3)": "One Cu lies 0.73 Å from a 7-fold site of Hf, with 4 O at 1.96 to 2.48 Å.", "Lu_Hf(-1)": "One Lu lies on a 7-fold site of Hf, with 7 O at 2.14 to 2.33 Å."}, "primitive_cell_Å": ["5.1136 0.0000 -0.0068", "0.0000 5.1816 0.0000", "-0.8647 0.0000 5.2237"], "supercell_matrix": [[-1, 2, -1], [1, 2, 1], [2, -1, -1]], "nearest_image_Å": 12.4}, "run_times": ["r²SCAN relaxation in VASP, with core levels and a triplet's single point, 3 runs (144 to 145 atoms): 1,588 to 3,014 s each on 16 vCPUs (AMD EPYC, Intel Xeon).", "r²SCAN relaxation of the perfect cell in VASP, with core levels (144 atoms): 401 s on 16 vCPUs (AMD EPYC).", "r²SCAN single point in VASP, and its Bader charges in critic2, 4 runs (144 to 145 atoms): 417 to 832 s each on 16 vCPUs (AMD EPYC, Intel Xeon).", "r²SCAN single points without a core hole and with each, in VASP, from a semilocal warm-up, 4 runs (144 to 145 atoms): 464 to 1,845 s each on 16 vCPUs (AMD EPYC).", "HSE06 single point without a core hole, in VASP, from a semilocal warm-up, 3 runs (144 to 145 atoms): 1,545 to 2,312 s each on 16 vCPUs (AMD EPYC).", "HSE06 single point with a core hole, in VASP, from a semilocal warm-up, 5 runs (144 to 145 atoms): 1,078 to 4,437 s each on 16 vCPUs (AMD EPYC, Intel Xeon).", "PBEsol single points without a core hole and with each, in VASP, from a semilocal warm-up, 3 runs (144 to 145 atoms): 318 to 1,580 s each on 16 vCPUs (AMD EPYC).", "PBEsol single point without a core hole, in VASP, from a semilocal warm-up (144 atoms): 178 s on 16 vCPUs (AMD EPYC)."]}